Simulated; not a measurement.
{"material": "amorphous SiO₂/largely crystalline HfO₂ with an oxide layer of Ca, at 3.6×10¹⁴ cations/cm²", "family": "thinner and thicker dipole layers between amorphous silica and largely crystalline hafnia", "design": {"dopant": "Ca", "codopant": null, "share": 50, "cations": 4}, "added_cations_1e14_per_cm2": {"Ca": 3.63}, "method": "Learned potentials made this structure. NEP89 quenched the two films, and PET-MAD relaxed them, and then, with every mass set to 25 u, melted the middle of the stack at 5000 K, held it at 3200 K for 4.5 ps, cooled it to 1400 K in 9 ps and then to 100 K, and relaxed it. r²SCAN at 500 eV (PAW, Γ point, dipole correction) then relaxed it for up to 12 steps, towards 0.12 eV/Å. Atoms tagged 0 stayed where the potentials put them, and those tagged 2 moved as one body. The undoped stacks' and crystalline oxides' values were calculated beforehand in the DFT code, with the same PAW files. A threshold shift is the vacuum step of a blank, which is the same stack with a layer of HfO₂, less this stack's. The blank's layer has as many cations as this one. What HSE06 adds to the blank is taken from a blank with eight. No cell was tested for whether bonds still join the silica to the hafnia.", "check_against_measurements": "At this dose the method failed its check. With La, Al and Y, mean shifts from the blank were 0.165 V off, where predicting no shift gives 0.166, though the three came out in the measured order. From the stack with no layer, which wasn't the check's zero, they were 0.05 V off. The measured values were interpolated or scaled from other doses, and the other elements and quantities are unchecked at this one. No measured shift was compared for Ca.", "limits": "There is no silicon channel, gate metal or fixed charge, and the layer was put at the interface by hand. The potentials have no explicit long-range electrostatics. PET-MAD's energies favour large dipoles more than r²SCAN's do, so it probably exaggerates differences between layers. The slab's free faces can set its gap. The melt's height is fixed by an assumed volume for each oxide, which the added thickness mostly repeats.", "note": "This is one small glass. Its step scatters from glass to glass by 0.6 to 1.2 V, depending on the layer, so only the mean of many is a prediction. A state's shares are as the DFT code divides it among the atoms, and another division would give other shares.", "zero_of_the_shifts": "The blank only adds HfO₂ to HfO₂, which should shift nothing, yet its vacuum step lies 0.21 ± 0.05 V from that of the stack with no layer, for an unknown cause. So the zero of these shifts is unsure by about that much, and those from the blank were mostly more negative than the measured ones.", "threshold_shift_of_all_cells_V": {"mean": -0.455, "standard_error": 0.08, "cells": 128, "mean_from_the_stack_with_no_layer": -0.241}, "r2SCAN": {"vacuum_step_hafnia_less_silica_eV": -0.292, "slab_gap_eV": 4.272, "highest_filled_state_shares": {"Si": 0.0, "O": 0.95, "Hf": 0.05, "Ca": 0.0}, "lowest_empty_state_shares": {"Si": 0.2, "O": 0.67, "Hf": 0.03, "Ca": 0.1}, "threshold_shift_V": -0.968, "largest_force_left_eV_per_angstrom": 0.122, "dopants": {"Ca": {"effective_coordination_number": 4.33, "oxygen_bond_angstrom": 2.333, "share_of_its_oxygens_on_Si": 0.5, "share_of_its_oxygens_on_Hf": 0.61}}, "Si_O_Si_bridges": 44, "oxygens_on_one_Si": 8, "O_O_bonds": 0}, "structure_from_the_learned_potentials": {"cell_angstrom": [10.5, 10.5, 28.0], "elements": "Si O Si O O O O O O Si O O O O Si Si O Si O Si O O O O Si O Si Si O O Si O O Si Si Si O O O Si O Si O O O Si Si Si Si O O O O O O O O O O O Si Si O O Si O O Si O O O O O O O Hf Hf O O Hf O O O Hf O O Hf O Hf O O Hf O Hf O O Hf Hf O O Hf O O Hf O O O O Hf Hf Hf O O O O O Hf O Hf O O O O O O O O Hf Hf O O O Hf Hf Hf O O O O O O Hf Hf O Ca O Ca O Ca Ca O O", "tags": "00010100001101010001111001111001111101100101001000011001000111011110001111212111112121212121211111221211212122221112212222211211122122121222122211111111", "positions_angstrom": [[9.522, 5.212, 6.673], [1.116, 10.161, 7.884], [8.882, 2.516, 6.667], [2.338, 9.068, 11.788], [2.77, 6.05, 5.841], [8.84, 2.778, 12.896], [8.828, 3.955, 5.89], [6.67, 3.954, 9.239], [2.35, 8.626, 5.959], [1.227, 9.735, 6.294], [1.8, 5.643, 14.914], [8.717, 5.566, 12.75], [7.623, 1.512, 6.4], [4.386, 8.492, 10.195], [9.323, 7.994, 6.613], [3.345, 4.444, 9.419], [2.025, 3.406, 5.578], [4.542, 7.228, 9.124], [2.175, 1.933, 7.629], [3.49, 9.74, 10.832], [6.755, 3.152, 14.304], [0.197, 1.292, 9.42], [2.762, 4.049, 12.903], [5.944, 7.46, 8.305], [6.15, 8.318, 6.925], [4.634, 0.01, 11.741], [9.103, 7.085, 12.254], [10.186, 7.878, 9.696], [2.822, 0.298, 9.781], [8.635, 5.38, 8.041], [1.447, 2.0, 6.172], [8.448, 0.812, 10.867], [5.816, 2.287, 11.216], [5.275, 1.368, 12.444], [9.243, 4.156, 12.082], [1.67, 3.472, 11.839], [1.71, 0.561, 5.451], [4.218, 3.118, 9.525], [8.167, 8.212, 12.81], [3.375, 7.465, 6.409], [9.518, 6.581, 5.831], [7.721, 1.973, 13.839], [7.717, 8.217, 6.505], [4.232, 5.793, 9.811], [3.365, 7.484, 8.035], [2.111, 4.739, 6.555], [1.632, 7.58, 11.812], [8.258, 4.146, 9.016], [6.875, 0.624, 7.566], [3.033, 4.495, 7.85], [9.944, 7.774, 8.119], [6.724, 0.858, 13.07], [1.459, 1.925, 12.065], [5.924, 9.937, 7.018], [8.842, 2.826, 8.264], [9.961, 9.421, 10.076], [4.935, 7.755, 5.954], [0.576, 4.932, 7.053], [10.242, 9.147, 5.925], [1.158, 7.34, 10.26], [9.311, 0.372, 9.624], [5.737, 2.692, 9.647], [5.98, 1.523, 8.558], [9.118, 7.042, 10.602], [2.9, 5.402, 13.761], [8.857, 4.145, 10.514], [0.219, 7.518, 12.694], [1.67, 0.915, 8.782], [10.326, 1.927, 6.295], [8.086, 10.448, 8.411], [2.088, 4.138, 10.376], [2.672, 6.668, 12.676], [6.463, 1.418, 16.805], [4.987, 9.023, 18.722], [1.439, 4.788, 22.544], [1.615, 0.089, 16.983], [8.444, 6.233, 21.014], [6.622, 9.425, 16.804], [8.773, 9.019, 17.877], [10.188, 7.686, 18.426], [8.396, 3.659, 18.395], [8.573, 1.067, 14.873], [6.687, 2.398, 20.538], [10.235, 2.689, 18.304], [1.432, 2.345, 22.482], [6.498, 6.589, 16.913], [3.188, 3.64, 22.121], [3.219, 6.553, 16.99], [6.689, 3.647, 22.125], [10.396, 3.966, 16.702], [4.942, 10.039, 22.541], [3.218, 2.65, 18.414], [10.186, 7.64, 20.523], [3.173, 7.944, 18.416], [8.219, 1.157, 18.769], [1.439, 6.463, 18.85], [8.243, 0.295, 16.918], [4.942, 10.464, 17.32], [6.692, 10.367, 20.728], [8.445, 10.045, 22.539], [6.631, 2.718, 18.406], [3.192, 5.111, 20.729], [0.983, 10.018, 15.177], [6.799, 7.935, 18.308], [10.189, 10.366, 20.717], [4.917, 1.259, 18.899], [3.187, 2.39, 20.533], [4.422, 1.964, 13.652], [4.942, 0.982, 21.019], [10.192, 8.894, 22.107], [1.44, 0.979, 21.006], [10.181, 2.394, 20.527], [1.541, 3.793, 18.553], [3.32, 9.306, 16.83], [8.447, 6.599, 18.85], [8.44, 2.352, 22.49], [4.942, 6.23, 21.017], [6.171, 3.976, 16.625], [3.193, 8.893, 22.111], [6.702, 7.646, 20.532], [3.196, 7.639, 20.528], [3.194, 10.363, 20.72], [4.936, 4.791, 22.549], [1.278, 8.999, 18.226], [1.565, 1.266, 18.826], [1.442, 7.597, 22.476], [10.462, 6.699, 16.68], [1.486, 5.196, 17.008], [4.929, 3.354, 15.055], [8.452, 7.602, 22.489], [6.691, 5.118, 20.735], [10.213, 1.086, 17.042], [8.44, 0.986, 21.012], [1.441, 6.225, 21.01], [4.886, 5.388, 17.381], [4.935, 2.348, 22.494], [4.908, 3.858, 18.804], [4.947, 7.598, 22.487], [8.441, 4.796, 22.546], [10.191, 5.112, 20.725], [4.926, 6.582, 18.965], [6.697, 8.895, 22.117], [10.187, 3.642, 22.117], [1.443, 10.039, 22.532], [0.173, 0.94, 13.564], [3.411, 3.955, 16.657], [7.19, 9.653, 11.538], [0.328, 4.316, 12.211], [8.402, 5.204, 16.783], [0.968, 7.797, 14.964], [3.316, 1.334, 16.801], [4.394, 5.162, 14.416]]}, "structure_after_r2SCAN": {"cell_angstrom": [10.5, 10.5, 28.0], "elements": "Si O Si O O O O O O Si O O O O Si Si O Si O Si O O O O Si O Si Si O O Si O O Si Si Si O O O Si O Si O O O Si Si Si Si O O O O O O O O O O O Si Si O O Si O O Si O O O O O O O Hf Hf O O Hf O O O Hf O O Hf O Hf O O Hf O Hf O O Hf Hf O O Hf O O Hf O O O O Hf Hf Hf O O O O O Hf O Hf O O O O O O O O Hf Hf O O O Hf Hf Hf O O O O O O Hf Hf O Ca O Ca O Ca Ca O O", "tags": "00010100001101010001111001111001111101100101001000011001000111011110001111212111112121212121211111221211212122221112212222211211122122121222122211111111", "positions_angstrom": [[9.522, 5.212, 6.673], [1.116, 10.161, 7.884], [8.882, 2.516, 6.667], [2.328, 9.174, 11.73], [2.77, 6.05, 5.841], [8.691, 3.014, 12.672], [8.828, 3.955, 5.89], [6.67, 3.954, 9.239], [2.35, 8.626, 5.959], [1.227, 9.735, 6.294], [1.695, 6.214, 14.529], [8.773, 5.767, 12.762], [7.623, 1.512, 6.4], [4.376, 8.5, 10.17], [9.323, 7.994, 6.613], [3.37, 4.478, 9.415], [2.025, 3.406, 5.578], [4.542, 7.228, 9.124], [2.175, 1.933, 7.629], [3.513, 9.774, 10.782], [6.462, 3.398, 13.888], [0.194, 1.322, 9.395], [2.744, 4.175, 13.046], [5.944, 7.46, 8.305], [6.15, 8.318, 6.925], [4.668, 0.022, 11.667], [9.179, 7.285, 12.278], [10.174, 7.935, 9.676], [2.861, 0.327, 9.728], [8.635, 5.38, 8.041], [1.447, 2.0, 6.172], [8.54, 0.807, 10.925], [5.804, 2.32, 11.157], [5.199, 1.432, 12.371], [9.265, 4.385, 12.025], [1.707, 3.613, 11.876], [1.71, 0.561, 5.451], [4.189, 3.114, 9.479], [8.248, 8.408, 12.852], [3.375, 7.465, 6.409], [9.518, 6.581, 5.831], [7.544, 2.268, 13.604], [7.717, 8.217, 6.505], [4.317, 5.781, 9.778], [3.365, 7.484, 8.035], [2.111, 4.739, 6.555], [1.637, 7.682, 11.66], [8.258, 4.146, 9.016], [6.875, 0.624, 7.566], [3.033, 4.495, 7.85], [9.944, 7.774, 8.119], [6.65, 0.969, 13.006], [1.492, 2.066, 11.925], [5.924, 9.937, 7.018], [8.842, 2.826, 8.264], [10.026, 9.482, 10.033], [4.935, 7.755, 5.954], [0.576, 4.932, 7.053], [10.242, 9.147, 5.925], [1.159, 7.409, 10.133], [9.317, 0.391, 9.609], [5.711, 2.711, 9.608], [5.98, 1.523, 8.558], [9.095, 7.185, 10.625], [2.866, 5.723, 13.57], [8.928, 4.347, 10.449], [0.286, 7.715, 12.591], [1.67, 0.915, 8.782], [10.326, 1.927, 6.295], [8.086, 10.448, 8.411], [2.161, 4.303, 10.442], [2.76, 6.696, 12.246], [6.419, 2.108, 16.366], [4.86, 9.795, 18.246], [1.336, 5.594, 22.03], [1.527, 0.907, 16.427], [8.342, 7.039, 20.5], [6.525, 10.111, 16.354], [8.635, 9.762, 17.54], [10.082, 8.428, 17.917], [8.24, 4.477, 17.821], [8.504, 1.442, 14.589], [6.585, 3.203, 20.024], [10.041, 3.455, 17.825], [1.33, 3.15, 21.967], [6.397, 7.276, 16.362], [3.085, 4.446, 21.606], [3.066, 7.425, 16.391], [6.586, 4.453, 21.61], [10.268, 4.69, 16.211], [4.84, 10.844, 22.026], [3.102, 3.459, 17.955], [10.083, 8.446, 20.009], [3.08, 8.729, 17.909], [8.19, 2.008, 18.326], [1.366, 7.257, 18.36], [8.177, 0.966, 16.57], [4.886, 11.212, 16.843], [6.59, 11.173, 20.213], [8.342, 10.851, 22.024], [6.498, 3.515, 17.901], [3.09, 5.917, 20.214], [0.879, 10.673, 14.718], [6.656, 8.609, 17.805], [10.086, 11.172, 20.203], [4.801, 2.051, 18.394], [3.084, 3.196, 20.019], [4.259, 2.006, 13.492], [4.84, 1.787, 20.504], [10.089, 9.7, 21.592], [1.337, 1.784, 20.492], [10.078, 3.2, 20.013], [1.335, 4.531, 18.172], [3.232, 10.14, 16.301], [8.336, 7.34, 18.325], [8.338, 3.158, 21.976], [4.84, 7.035, 20.503], [5.937, 4.574, 16.099], [3.091, 9.698, 21.597], [6.6, 8.451, 20.018], [3.093, 8.444, 20.014], [3.091, 11.169, 20.206], [4.834, 5.596, 22.034], [1.153, 9.747, 17.555], [1.594, 1.984, 18.269], [1.339, 8.403, 21.962], [10.378, 7.441, 16.189], [1.322, 5.892, 16.605], [4.648, 3.612, 14.777], [8.349, 8.407, 21.975], [6.588, 5.923, 20.221], [10.133, 1.82, 16.616], [8.337, 1.791, 20.498], [1.338, 7.03, 20.496], [4.738, 6.136, 16.73], [4.832, 3.153, 21.98], [4.797, 4.68, 18.284], [4.844, 8.404, 21.973], [8.339, 5.601, 22.031], [10.088, 5.917, 20.21], [4.791, 7.342, 18.372], [6.594, 9.701, 21.602], [10.085, 4.447, 21.602], [1.34, 10.844, 22.017], [-0.166, 1.039, 12.938], [3.123, 4.759, 16.317], [7.12, 9.721, 11.605], [0.349, 4.446, 12.216], [8.329, 5.987, 16.159], [1.474, 8.541, 14.853], [3.442, 2.258, 16.154], [4.347, 5.622, 14.24]]}, "run_times": ["melt and quench of 2 cells with the learned potential PET-MAD, 64 runs (152 atoms): 1,801 to 5,402 s each on 4 vCPUs (AMD EPYC, Intel Xeon).", "r²SCAN relaxation, 128 runs (152 atoms): 85 to 883 s each on 16 vCPUs (AMD EPYC, Intel Xeon).", "HSE06 single point, 4 runs (152 atoms): 352 to 643 s each on 16 vCPUs (AMD EPYC, Intel Xeon)."]}